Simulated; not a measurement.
{"formula": "Mg4TiN4", "space_group": "P-1", "property": "surface energy and band edges", "of": {"face": "(0 0 1)", "termination": "half a plane of Mg, with N at 0.21 Å beneath it as cut"}, "method": {"name": "r²SCAN on a slab, with HSE06 for the band edges that are marked so", "program": "dft", "known_error": "In our tests on ten faces, ionisation energies were on average 0.4 eV off in HSE06 and 0.8 in r²SCAN, and up to 1.1 and 1.7 too low (MgO), and seven faces' affinities 0.3 and 0.4 eV off on average, and up to 0.9 and 1.2; the surface energy is untested."}, "notes": ["The band edges are the crystal's own, and leave out the face's states in the gap.", "The cut leaves half of one plane on each side, and a face that ends in a whole plane can have very different values.", "The cut breaks 21.8 Mg–N (2.05 to 2.20 Å) bonds per nm², for the two new faces together.", "The slab is bare and stoichiometric. A learned potential (PET-OMat) chose its cut and starting positions, from which r²SCAN relaxed it, with its middle held. A reconstruction may have been missed.", "The remaining notes are on the crystal's structure and ground state.", "The gap in r²SCAN is typically 20 to 30% too narrow, by our tests."], "caution": "Some of these results are doubtful; see the notes after them.", "values": {"surface_energy_J_per_m2": 1.78, "ionisation_energy_eV": 4.25, "electron_affinity_eV": 2.03, "ionisation_energy_hse06_eV": 4.66, "electron_affinity_hse06_eV": 1.88, "gap_at_face_eV": 1.37, "empty_surface_states_below_conduction_bottom_eV": 0.86, "tensile_surface_stress_averaged_over_directions_N_per_m": 1.5, "outer_atoms_move_out_from_slab_middle_A": {"Mg": 0.01}}, "structure": {"cell": {"a": 5.424, "b": 5.443, "c": 8.218, "alpha": 70.68, "beta": 83.59, "gamma": 68.87}, "sites": [["Mg", "2i", 0.2267, 0.3235, 0.2957], ["Mg", "2i", 0.2366, 0.5549, 0.9259], ["Mg", "2i", 0.242, 0.9793, 0.0867], ["Mg", "2i", 0.2548, 0.7401, 0.5028], ["Ti", "2i", 0.2222, 0.1072, 0.7301], ["N", "2i", 0.0063, 0.9148, 0.696], ["N", "2i", 0.01, 0.309, 0.8792], ["N", "2i", 0.3404, 0.3196, 0.5267], ["N", "2i", 0.4929, 0.8088, 0.8915]], "relaxed_in": "r²SCAN", "starting_structure": "a calculated one from the Materials Project", "slab": {"atoms": 108, "thickness_A": 23.3, "surface_cell": {"a": 6.15, "b": 8.96, "gamma": 90.2}}}, "ground_state": {"method": "r²SCAN", "program": "dft", "energy_above_hull_meV_per_atom": 34, "magnetic_order": "none"}, "notes_on_the_results": {"notes": ["Relaxing moves N atoms by up to 1.6 Å, so the values are of a face that has rearranged, and may no longer end as it was cut."]}, "run_times": {"this_property": ["The learned potential PET-OMat, first guess at the structure, which DFT may not use (18 atoms): 11 s on 4 vCPUs (AMD EPYC).", "The learned potential PET-OMat, screening and relaxations of candidate slabs, 3 runs (at most 128 atoms): from 1.8 min (1 face) to 7.7 min (18 faces) on 16 vCPUs (Intel Xeon), summing to 11 min.", "r²SCAN relaxation in a fixed cell, 7 runs (cell with vacuum): from 13 s (54 atoms, 6 k-points, 4 steps) to 5.6 min (198 atoms, 6 k-points, 8 steps) on 16 vCPUs, summing to 14 min.", "r²SCAN relaxation in a fixed cell (72 atoms, 6 k-points, cell with vacuum, 5 steps): 4 s on one H100 GPU.", "r²SCAN single point, 13 runs: from 10 s (18 atoms, 96 k-points) to 2.9 min (198 atoms, 8 k-points, cell with vacuum) on 16 vCPUs (AMD EPYC), summing to 11 min.", "r²SCAN single point (18 atoms, 72 k-points): 14 s on 4 vCPUs (AMD EPYC).", "r²SCAN single point, 2 runs (12 k-points, cell with vacuum): 3 s (72 atoms) and 4 s (90 atoms) on one H100 GPU.", "r²SCAN single point with band energies, 4 runs (cell with vacuum): from 87 s (90 atoms, 12 k-points, bands at 22 k-points) to 6.3 min (198 atoms, 8 k-points, bands at 17 k-points) on 16 vCPUs (AMD EPYC), summing to 14 min.", "r²SCAN single point with band energies, 2 runs (18 atoms, bands at 1 k-point): 8 s (32 k-points) and 13 s (60 k-points) on 4 vCPUs (AMD EPYC).", "HSE06 single point with band energies (18 atoms, 60 k-points, bands at 1 k-point): 33 s on 16 vCPUs (AMD EPYC).", "HSE06 single point, 2 runs (cell with vacuum): 18 min (54 atoms, 6 k-points) and 86 min (72 atoms, 4 k-points) on 16 vCPUs (AMD EPYC).", "HSE06 single point, 2 runs (126 atoms, cell with vacuum): 56 min (2 k-points) and 3.4 h (4 k-points) on 32 vCPUs (Intel Xeon).", "Together these used 181 vCPU-hours and 11 s of an H100.", "These runs were for 4 cuts of its faces together."]}}